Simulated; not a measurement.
{"formula": "Ag2SO4", "space_group": "Fddd", "property": "point defect", "of": {"defect": "O vacancy"}, "method": {"name": "r²SCAN supercell at one k-point, searched from several starting structures in PBEsol, corrected for its size, and set against HSE06's band edges", "program": "VASP 6.6.1, with our DFT code for the band edges and the permittivity, and pydefect 0.10.1 for the correction", "known_error": "Seven anion vacancies' levels were 0.6 eV from measured ones on average; formation energies were 0.5 eV off for Schottky and Frenkel pairs, nearly all in halides, and a like calculation of neutral oxygen vacancies was 0.8 eV off."}, "notes": ["Charges from +2 to 0 were calculated, in a supercell of 56 atoms whose images lie 10.0 Å apart. There, at one mean-value k-point, away from Γ, VASP relaxed four defect structures with PBEsol, and then, with r²SCAN, the best at each charge that the defect held. A relaxation stops, often at its first step in the second functional, once it is predicted to gain under 4 meV more in the first or 8 meV in the second, and that gain is counted. One that runs out of steps may have up to 50 meV left. The size correction (after Kumagai and Oba) uses a static permittivity of 6.1 to 15.6 by axis.", "O₂ is taken as no richer than at 1000 K and 1 bar, and all else is at 0 K.", "The remaining notes are on the crystal's structure and ground state.", "r²SCAN puts Cu's and Ag's filled d levels too high, so such a compound's gap is typically 0.8 to 1.5 eV too narrow, and can close."], "caution": "Some of these results are doubtful; see the notes after them.", "structure": {"origin_choice": 2, "cell": {"a": 5.573, "b": 10.963, "c": 12.541}, "sites": [["Ag", "16f", 0.125, 0.4263, 0.125], ["S", "8a", 0.125, 0.125, 0.125], ["O", "32h", 0.0267, 0.2955, 0.4436]], "relaxed_in": "r²SCAN", "starting_structure": "a measured one from the Crystallography Open Database"}, "values": {"host_band_gap_eV": 3.01, "stable_charges": [0], "further_charges_may_be_stable": true, "transition_levels": [], "formation_energy_with_fermi_level_at_valence_band_top_eV": {"0": 1.25}, "formation_energy_with_fermi_level_in_mid_gap_eV": 1.25, "growth_for_these_energies": {"favours_the_defect": "most", "chemical_potentials_from_elements_at_0_K_eV": {"O": -1.31}, "in_equilibrium_with": ["solid Ag₃SO₄ from our own calculations", "solid Ag₂S₂O₇ from the Materials Project"]}, "opposite_growth": {"chemical_potentials_from_elements_at_0_K_eV": {"O": -1.1}, "in_equilibrium_with": ["O₂ gas at 1000 K and 1 bar"], "adds_to_formation_energy_eV": 0.21}}, "ground_state": {"method": "r²SCAN", "program": "our DFT code", "energy_above_hull_meV_per_atom": 0, "magnetic_order": "none"}, "notes_on_the_results": {"notes": ["Aligned by the mean electrostatic potential, HSE06's valence-band top lies 0.88 eV below r²SCAN's, and its conduction-band bottom 0.49 eV above r²SCAN's, whose gap is 1.64 eV with the supercell's settings. Unless it is said below, a deep level stays put while those edges move, so its depth changes by that edge's shift.", "The defect is neutral at every Fermi level, with no level in the gap.", "At a charge of 0, its nearest S (at first 1.49 Å away) moves about 0.15 Å inwards.", "No run was made at a negative charge, since the search stops where PBEsol shows no level of the defect's own for more electrons, so such a state isn't ruled out.", "At a charge of +2, the S that has lost its O may regain a fourth bond by sharing an anion from nearby. Two thirds of such vacancies relaxed to that form in our runs, but no starting structure had it, and this one may have missed it. Of eight that missed it and were repeated in a larger supercell, two reached it there, in zircon-type YVO₄ and ScVO₄, and their energies fell by 1.7 and 1.0 eV. So here the energy at +2 may be too high, and a level too low or missing.", "HSE06 often makes so wide a gap too narrow, by a few tenths of an eV or, in the widest, by over 2 eV, so levels may lie further from one edge or both than is given, and one just inside the true gap may be missed. The edges' error also passes into the formation energies of charged states, and of those with a shallow or localised carrier.", "The remaining notes are on the crystal's structure and ground state.", "Its cell's b ends 7% longer than in the measured structure from which it began, which is beyond the usual error."]}, "run_times": {"this_property": ["Our DFT code, r²SCAN single point (14 atoms, 4×4×4 k-mesh): 10 s on 4 vCPUs (AMD EPYC).", "Our DFT code, HSE06 single point with band energies (14 atoms, 4×4×4 k-mesh, bands at 1 k-point): 40 s on 16 vCPUs (AMD EPYC).", "Our DFT code, r²SCAN single point with band energies (14 atoms, 162 k-points, bands at 4 k-points): 15 s on 4 vCPUs (AMD EPYC).", "Our DFT code, r²SCAN DFPT Γ-point phonons, permittivity and Born charges with their ground state (14 atoms, 96 k-points, further k-points of its own for the field's response): 38 s on 16 vCPUs (AMD EPYC).", "pydefect, finite-size charge corrections, 3 runs: 2 to 3 s each on 4 vCPUs (Intel Xeon), summing to 7 s.", "Its runs, timed or not, include those on the perfect crystal, and any on an element, but not those behind its hull of competing phases."]}}